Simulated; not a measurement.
{"step": "WOF4* → WF4* + O*", "covered_by": "F*, 18 in the cell, or 14.5 a nm²", "face": "tetragonal WSi₂(112)", "about": "Part of a network of reactions for the thermal atomic layer deposition of WSi2 on itself. The slab was cut from the crystal at rev-vdW-DF2's lattice (a = 3.226, c = 7.858 Å), and is 8.4 Å thick, with its lowest 57% of atoms held and Si outermost. In rev-vdW-DF2 it had the lowest surface energy of 19 endings of 9 low-index faces that aren't polar, each in its smallest cell, at chemical potentials midway between those of the film's equilibria with its two neighbouring solids. In rev-vdW-DF2's tests of this slab with Cl, CO and an adatom, a finer k-mesh than the energies' moved an energy of adsorption by up to 0.005 eV (0.3%), a wider cell (where the site was the same) by 0.04 eV (2.4%), and more held layers by 0.09 eV (5.5%), where the percentages are of those energies' mean size. Its outer atoms shift off their symmetric places, in patterns that lie within 0.02 eV a cell of one another. The film is taken to be this form of the crystal, though it may grow in another, or be amorphous.", "method": "Plane-wave PAW DFT in our DFT code. rev-vdW-DF2 made the structures and vibrations, from starts that learned potentials proposed, and r²SCAN+rVV10, optB88-vdW and RPBE are single points on those structures. optB88-vdW is close kin to rev-vdW-DF2, so their agreement shows little. RPBE has no dispersion, so it binds large fragments too weakly, to the slab and to each other. A star marks what is adsorbed. Energies are electronic, with no zero-point energy unless they say so. PET-MAD ran with D3 dispersion. The slab is W24Si60, with its lowest 48 atoms held, in a cell of 1.24 nm² by 27.5 Å, with a dipole correction. Its k-mesh is 2×2 shifted for structures and 3×3 for energies, which are extrapolated from a Gaussian smearing of 0.2 eV. Each energy had a search for lower electronic states. rev-vdW-DF2's also tested for a magnet, and the other methods have spin only where it found one. In a bond or a structure the slab's atoms are marked (s) and the layer's (l), and z is from the slab's highest atom under the layer alone. Atoms count as bonded within 1.22 times the sum of their covalent radii plus 0.1 Å, and hollows of different stacking aren't told apart. Wavenumbers are with the slab held still, so by the reduced mass the stretch of a bond to one of its atoms is too low, by up to about half where that atom is much the lighter. The layer is held still too, so the stretch of a heavy atom's bond to one of its light atoms can be several times too low. The layer's copies are spectators, and whatever the equation names is added to them. Every structure has that same count, which stay whole on the slab but are arranged anew, and its energy is taken against the layer alone, as its own search arranged it, which needn't be the lowest way. What is added can squeeze the spectators into the rest of a small cell, which can cost more than on a wide face at this coverage. Only a metal atom that is added, bare or in a complex, may bond to spectators, and not if one of its ligands is their like. Any other bond to one counts as another species, and so as another step. Whether such a layer would form, or last at a process's temperature, isn't tested here. Each reactant and product is at its lowest found, in a cell of its own with the whole layer. But WOF4* was sought by landing the free molecule, so a lower form may lie behind a barrier. A path may pass through such a form, and the values still count from the given one.", "the_layer_alone_in_rev-vdW-DF2": {"copies_by_their_bonds": {"F to 1 Si": 12, "F to 1 Si and 1 W": 4, "F to 2 Si": 2}, "it_rebuilds_the_face": "It moves atoms of the slab by up to about 1.5 Å."}, "search": "The learned potential PET-MAD began 36 scans and 80 guesses with the bonds half made, tried tops in 96 further arrangements of the spectators, and refined the lowest.", "known_errors": ["Against 15 barriers of small molecules on Ru, Rh, Ir and NiAl, derived from measurements (three are those of functionals that match molecular beams, one of them RPBE), the mean absolute error was 0.41 eV (46% of the mean size) in rev-vdW-DF2, 0.50 (55%) in r²SCAN+rVV10, 0.35 (39%) in optB88-vdW and 0.16 (18%) in RPBE. On average rev-vdW-DF2 put the 7 from the gas 0.56 eV (77%) too low, the 5 splittings on the surface 0.29 eV (31%) too low and the 3 recombinations 0.28 eV (22%) too high. In rev-vdW-DF2, 29 differences between them of over 0.2 eV (0.87 on average) were 58% off, and 86% had the right sign. So rev-vdW-DF2 missed our pass mark (0.2 eV and 25%, with differences under 50% off and 85% right in sign). RPBE met it. Trends between faces are barely tested. No measured case had a halogen, a precursor or a large ligand, or was on Mo or a silicide.", "In all 26 whole reactions that were checked against tabulated enthalpies (of metal halides, carbonyls and RuO₄), all four methods put the way from the gaseous precursor to the film too far uphill, by a mean 1.6 to 1.9 eV a molecule (47% to 57% of the mean size). Their spread doesn't show this error, and how it's shared among the steps is unknown.", "That check is of clean faces. Among spectators only two values were checked, water's binding among O on Ru and CO's barrier to burning among O on Rh (with 0.44 of a layer, against the measured 0.5), and the mean absolute error was 0.18 eV (20% of the mean size) in rev-vdW-DF2, 0.33 (37%) in r²SCAN+rVV10, 0.18 (21%) in optB88-vdW and 0.27 (30%) in RPBE. These are too few for a pass.", "A lower arrangement may exist. A fragment that is no step's reactant has seldom had such a start.", "Of 161 random states and tops on covered faces, a search twice as long from another seed found one lower by over 0.1 eV for 29 (18%), by 1.12 eV at most, and only a higher one for 25. It found one for 1 of the 2 that had none.", "In 14 random cases with no spin in the narrower cells, VASP's r²SCAN+rVV10 gave the saddles' heights over their two ends within 0.008 eV of this program's on average (1.0% of their mean size), and 0.04 eV at worst."], "outcome": "Its barrier is unknown, which doesn't show that the step is slow. The search with the potential found no path from these reactants to these products. That may mean that the layer leaves it no room or reacts with it, or only that the search failed.", "notes": ["WOF4* is bound differently on the clean face (W to 1 Si), so the two faces' values are of unlike states."], "doubts": ["Some of these results are doubtful; see the notes after them."], "notes_on_the_results": {"doubts": ["WOF4*, with the layer, moves an atom of the slab by about 1.49 Å, so it doesn't simply lie on the face as that was cut."]}, "run_times": ["a search for a fragment's layers with the learned potential PET-MAD (113 atoms): 4,293 s on 16 vCPUs (AMD EPYC).", "anneals by molecular dynamics, and relaxations with a learned potential, and not DFT (102 atoms): 101 s on one shared H100.", "relaxations with a learned potential, and not DFT (102 atoms): 2 s on one shared H100.", "rev-vdW-DF2 relaxation of a slab in our DFT code, 4 runs (102 atoms): 96 to 160 s each on 16 vCPUs (AMD EPYC).", "rev-vdW-DF2 single point on a slab in our DFT code, with a search for lower electronic states (102 atoms): 266 s on 16 vCPUs (AMD EPYC).", "a search for a fragment's poses with the learned potential PET-MAD (90 atoms): 1,081 s on 16 vCPUs (AMD EPYC).", "a search for a step's saddles with the learned potential PET-MAD, 2 runs (90 to 108 atoms): 4,609 to 9,367 s each on 16 vCPUs (Intel Xeon).", "a search for a fragment's poses among spectators with the learned potential PET-MAD (108 atoms): 1,421 s on 16 vCPUs (AMD EPYC)."]}